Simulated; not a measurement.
{"formula": "C9H11ClN6O2", "space_group": "P2_1", "property": "effective masses", "method": {"name": "r²SCAN+rVV10 without spin–orbit coupling or phonons, as the bare bands' conductivity masses, averaged over each edge's carriers at 300 K", "program": "The DFT code and BoltzTraP2 26.3.1"}, "notes": ["A carrier's mass is the harmonic mean over directions.", "The distance to the next band is the least at one k-point, among the states within 0.1 eV of the edge.", "A density-of-states mass gives the effective density of states at 300 K, and can lie under the conductivity mass where a band isn't parabolic.", "Values are capped at 50 mₑ. A heavier mass is only rough, and the interpolation's noise can make it far too light.", "Coordinates of k are in the reciprocal axes of the conventional cell.", "The remaining notes are on the crystal's structure and ground state.", "In a crystal of molecules, the gap in r²SCAN+rVV10 was typically 35 to 45% narrower than by G₀W₀ in our tests."], "caution": "The crystal's structure or ground state is in some doubt; see the notes after the results.", "structure": {"cell": {"a": 8.641, "b": 7.117, "c": 9.77, "beta": 111.86}, "sites": [["C", "2a", 0.0711, 0.0172, 0.144], ["C", "2a", 0.1008, 0.7299, 0.2979], ["C", "2a", 0.1748, 0.4271, 0.4226], ["C", "2a", 0.1961, 0.915, 0.0035], ["C", "2a", 0.2051, 0.771, 0.1017], ["C", "2a", 0.2411, 0.9019, 0.8717], ["C", "2a", 0.2746, 0.5, 0.575], ["C", "2a", 0.3391, 0.0331, 0.6952], ["C", "2a", 0.3606, 0.2231, 0.9192], ["H", "2a", -0.0046, 0.099, 0.1891], ["H", "2a", 0.0465, 0.4045, 0.4143], ["H", "2a", 0.2249, 0.2954, 0.4001], ["H", "2a", 0.2202, 1.0286, 0.6011], ["H", "2a", 0.2611, 0.4061, 0.6573], ["H", "2a", 0.2373, 0.6396, 0.595], ["H", "2a", 0.2614, 0.3283, 0.8854], ["H", "2a", 0.4119, 0.1524, 0.6842], ["H", "2a", 0.3935, 0.1945, 0.0361], ["H", "2a", 0.4085, 0.9051, 0.6954], ["H", "2a", 0.4696, 0.2798, 0.9032], ["O", "2a", 0.0238, 0.7806, 0.3728], ["O", "2a", 0.207, 0.7554, 0.7974], ["N", "2a", 0.1139, 0.0645, 0.0324], ["N", "2a", 0.1257, 0.8408, 0.1912], ["N", "2a", 0.1756, 0.557, 0.3073], ["N", "2a", 0.2582, 0.4911, 0.2198], ["N", "2a", 0.2705, 0.5961, 0.1199], ["N", "2a", 0.3117, 0.0504, 0.8332], ["Cl", "2a", 0.4945, 0.513, 0.6075]], "relaxed_in": "r²SCAN+rVV10", "starting_structure": "a measured one from the Crystallography Open Database"}, "values": {"electron_mass_mₑ": 4.5, "electron_masses_by_direction_mₑ": {"along b": 1.5, "along a": 41, "normal to the ab plane": "over 50"}, "electron_density_of_states_mass_mₑ": 7.1, "effective_density_of_conduction_states_at_300_K_per_cm3": 4.8e+20, "conduction_bottom_at": "zone-boundary point k = (0, 0, 0.5)", "distance_to_the_next_conduction_band_eV": 0.16, "hole_mass_mₑ": 15, "hole_masses_by_direction_mₑ": {"along b": 5.8, "at 14° from a": "over 50", "at 14° from the normal to the ab plane": "over 50"}, "hole_density_of_states_mass_mₑ": 11, "effective_density_of_valence_states_at_300_K_per_cm3": 9e+20, "valence_top_at": "zone-boundary point k = (0.5, 0, 0)", "distance_to_the_next_valence_band_eV": 0.0}, "ground_state": {"method": "r²SCAN+rVV10", "program": "dft", "energy_above_hull_meV_per_atom": 302, "magnetic_order": "none"}, "notes_on_the_results": {"notes": ["Electrons, whose edge lies at the zone-boundary point k = (0, 0, 0.5): 1.54 mₑ along b, 41.2 along a and 550 normal to the ab plane, with a harmonic mean of 4.46. Their density-of-states mass, with all bands and valleys, is 7.12 mₑ. At the edge's own wavevector, the next band lies 0.29 eV higher. Among the states within 0.1 eV of the edge, that vertical distance falls to about 0.16 eV.", "Holes, whose edge lies at the zone-boundary point k = (0.5, 0, 0): 5.76 mₑ along b, 61 at 14° from a and 160 at 14° from the normal to the ab plane, with a harmonic mean of 15.3. Their density-of-states mass, with all bands and valleys, is 10.9 mₑ. At the edge's own wavevector, the next band lies 0.09 eV lower. Among the states within 0.1 eV of the edge, that vertical distance falls to zero.", "The remaining notes are on the crystal's structure and ground state.", "The crystal's relaxation moved far from the starting structure.", "Its volume ends 9% smaller than in the measured structure from which it began. The calculation leaves out thermal and zero-point expansion."], "on_the_method": {"known_error": "We have no test on crystals of molecules or on bands as narrow as its electrons' and holes', whose masses depend strongly on the functional, and whose real carriers often hop as small polarons."}}, "run_times": {"this_property": ["r²SCAN+rVV10 single point with band energies, 6 runs (58 atoms, 24 k-points): from 11 s (bands at 1 k-point) to 2.0 min (bands at 320 k-points) on 16 vCPUs, summing to 6.8 min.", "BoltzTraP2, band interpolation and Boltzmann transport (58 atoms, 6 bands, 459 irreducible k-points): 5 s on 4 vCPUs (AMD EPYC).", "Together these used 1.8 vCPU-hours."]}}